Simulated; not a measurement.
{"formula": "Eu2Y3S6", "space_group": "C2/m", "property": "band gap", "method": {"name": "HSE06, without phonons or spin–orbit coupling", "program": "dft", "known_error": "In our tests HSE06 left no gap in two magnets that are measured to have one of about 1 eV or more."}, "notes": ["The calculation keeps the crystal's symmetry, so it could miss a gap that needs orbitals or charges to order, or atoms to pair.", "The remaining notes are on the crystal's structure and ground state.", "r²SCAN puts Eu's filled 4f levels too high, which narrows the gap of a compound of divalent Eu or closes it, and its volume can be 5% too small.", "r²SCAN can choose the wrong magnetic order in a metal."], "structure": {"cell": {"a": 6.879, "b": 11.901, "c": 7.069, "beta": 108.82}, "sites": [["Eu", "4g", 0, 0.1673, 0], ["Y", "2c", 0, 0, 0.5], ["Y", "4h", 0, 0.336, 0.5], ["S", "4i", 0.2527, 0, 0.2674], ["S", "8j", 0.241, 0.1686, 0.7298]], "relaxed_in": "r²SCAN", "starting_structure": "a guess, made by putting other elements into another crystal's structure, and relaxing or resizing it with learned potentials"}, "values": {"band_gap_eV": 0.0}, "ground_state": {"method": "r²SCAN", "program": "dft", "energy_above_hull_meV_per_atom": 1, "band_gap_eV": 0.0, "magnetic_order": "antiferromagnetic"}, "run_times": {"this_property": ["HSE06 single point with band energies, 2 runs (22 atoms, 30 k-points, bands at 7 k-points, spin-polarised): 2.7 to 3.1 min each on 32 vCPUs (Intel Xeon).", "PBEsol+U single point, 2 runs (22 atoms, 9 k-points, spin-polarised): 16 to 26 s each on 4 vCPUs (Intel Xeon).", "PBEsol+U search for the lowest filling of the orbitals (22 atoms, 9 k-points, spin-polarised, light settings): 58 s on 4 vCPUs (Intel Xeon).", "Together these used 3.2 vCPU-hours."]}}